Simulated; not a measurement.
{"formula": "NaWF6", "space_group": "P-1", "property": "refractive index and optical absorption", "method": {"name": "r²SCAN+U+rVV10 by independent particles, moved to HSE06's gap, without excitons, local fields, phonons or spin–orbit coupling", "program": "dft", "known_error": "We have no test on magnets, and in our tests on 54 other crystals with direct gaps over 1.2 eV, it missed the refractive index measured below the gap by 3% on average."}, "notes": ["In a magnet one shift for all transitions is crude, and those within an ion's own shell, which colour many such crystals, are missing. Local fields would lower the index and the absorption most for light polarised perpendicular to its layers. In our tests on four layered semiconductors, that index less the one within the layers was 0.2 to 0.6 too high, so a large birefringence may be half the real one, and a small one many times too small or of the wrong sign. If p, d or f levels of W form a band edge, spin–orbit coupling mixes them, which can brighten a weak or forbidden transition, though not one that parity forbids, and can shrink the spread between polarisations.", "Spin–orbit coupling, which is left out, may change the gap and this spectrum.", "The onsets share the error of HSE06's gap. In our one test on a magnet of a 4d or 5d metal HSE06's gap was about 2 eV wider than the measured one, and in 44 magnetic insulators of 3d metals it missed by 0.7 eV on average.", "The remaining notes are on the crystal's structure and ground state.", "The magnetic orders were compared without spin–orbit coupling, which is strong on W, and can change which is lowest.", "r²SCAN+U+rVV10 can choose the wrong magnetic order, or give one to a crystal that really has none.", "A U can give moments to a compound with one d electron that really has none, as it does the metal SrVO₃, and VO₂, whose ions really pair.", "With a U, an order of the d orbitals can distort a crystal far more than it really does."], "caution": "The crystal's structure or ground state is in some doubt; see the notes after the results.", "structure": {"cell": {"a": 4.664, "b": 5.037, "c": 5.281, "alpha": 100.89, "beta": 90.16, "gamma": 113.22}, "sites": [["Na", "1a", 0, 0, 0], ["W", "1h", 0.5, 0.5, 0.5], ["F", "2i", 0.1589, 0.4616, 0.2742], ["F", "2i", 0.2377, 0.2437, 0.698], ["F", "2i", 0.4778, 0.1532, 0.2621]], "relaxed_in": "r²SCAN+U+rVV10 (U = 3 eV on W)", "starting_structure": "a calculated one from the Alexandria database"}, "values": {"refractive_index_at_long_wavelengths": 1.56, "electronic_permittivity": 2.42, "refractive_index_at_589_nm": 1.58, "refractive_index_at_589_nm_by_polarisation": {"at 26° from a": 1.56, "at 46° from c": 1.58, "at 44° from c": 1.6}, "birefringence_at_long_wavelengths": 0.038, "birefringence_at_589_nm": 0.041, "abbe_number": null, "onset_of_direct_absorption_at_1_per_μm_eV": 3.73, "onset_above_band_gap_eV": 1.54, "onset_of_direct_absorption_at_10_per_μm_eV": 6.11, "direct_absorption_at_589_nm_per_μm": 0, "efficiency_of_an_ideal_solar_cell_0.5_μm_thick_by_direct_absorption_percent": 1.7}, "ground_state": {"method": "r²SCAN+U+rVV10", "program": "dft", "energy_above_hull_meV_per_atom": 0, "magnetic_order": "antiferromagnetic"}, "notes_on_the_results": {"notes": ["Every transition is moved up by 0.03 eV, which makes the least direct gap 2.25 eV, as in HSE06. The band gap in HSE06 is 2.19 eV, and without phonons nothing is absorbed between the two.", "The transition across r²SCAN+U+rVV10's least direct gap is forbidden or nearly so: its Kane energy 2|p|²/m is under 0.01 eV. No transition at that point up to 3.0 eV higher has a mean Kane energy of 1 eV.", "Direct absorption that is under 1 per μm, but can still matter in a thick piece, begins at the least direct gap of 2.25 eV.", "Some polarisation reaches 1 per μm at 2.32 eV, and each has done so by 3.75 eV. But they don't all reach it at once until 5.92 eV.", "Up to 9 eV, the mean ε₂, smoothed by 0.1 eV, has peaks of 3.4 at 6.9 eV and 2.8 at 7.4 eV.", "The mean index rises by 0.0109 from 656 to 486 nm, for an Abbe number of 53.4, which doesn't count, since the crystal absorbs at or near those wavelengths.", "Sunlight (AM1.5G) offers 10.8 mA/cm² above the band gap of 2.19 eV, of which a film 500 nm thick on a mirror, with no reflection at its front, absorbs 1.0 by direct transitions. With only the radiative loss of a perfect absorber with that gap, a film's efficiency would be 1.7%.", "The remaining notes are on the crystal's structure and ground state.", "The crystal's relaxation began in space group C2/m with 8 atoms in the primitive cell, and didn't keep that symmetry.", "The gap in r²SCAN+U+rVV10 may be too narrow, but a U on Mo or W can also open a gap in a crystal that is really a metal."]}, "run_times": {"this_property": ["HSE06 single point with band energies, 2 runs (16 atoms, 32 k-points, bands at 5 k-points, spin-polarised): 59 to 68 s each on 16 vCPUs (Intel Xeon).", "PBEsol+U single point, 2 runs (16 atoms, 12 k-points, spin-polarised): 9 to 10 s each on 4 vCPUs (Intel Xeon).", "PBEsol+U search for the lowest filling of the orbitals (16 atoms, 12 k-points, spin-polarised, light settings): 57 s on 4 vCPUs (Intel Xeon).", "r²SCAN+U+rVV10 single point with independent-particle optics (16 atoms, 168 k-points, 124 bands, k·p interpolation between the k-points, spin-polarised): 2.4 min on 16 vCPUs (Intel Xeon).", "r²SCAN+U+rVV10 single point with independent-particle optics (16 atoms, 168 k-points, 1 k-point for the optics, 34 empty bands, spin-polarised): 67 s on 16 vCPUs (Intel Xeon).", "Together these used 95 vCPU-minutes."]}}